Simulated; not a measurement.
{"formula": "TeO3", "space_group": "P6_322", "property": "second-order optical susceptibility", "method": {"name": "the symmetry of the structure as r²SCAN relaxed it, within 0.03 Å", "program": "dft", "known_error": "It is exact for that structure, but the relaxation can lose a weak distortion, and can't find one that the starting structure's symmetry forbids."}, "notes": ["It is zero at low frequency, since the point group allows only d₁₄ = −d₂₅, which Kleinman's symmetry forbids there. At higher frequencies d₁₄ needn't be zero.", "The values leave out spin–orbit coupling."], "structure": {"cell": {"a": 4.77, "c": 4.45}, "sites": [["Te", "2c", "1/3", "2/3", 0.25], ["O", "6g", 0.3395, 0, 0]], "relaxed_in": "r²SCAN", "starting_structure": "a calculated one from the Open Quantum Materials Database"}, "values": {"powder_d_pm_per_V": 0.0, "largest_d_with_pump_and_harmonic_polarised_alike_pm_per_V": 0.0}, "ground_state": {"method": "r²SCAN", "program": "dft", "energy_above_hull_meV_per_atom": 76, "magnetic_order": "none"}, "notes_on_the_results": {"notes": ["The remaining notes are on the crystal's structure and ground state.", "The crystal lies 76 meV per atom above another structure of this formula, a measured one (COD 7035629) in space group R-3c.", "At its size, the gap in r²SCAN is typically 20 to 40% too narrow, by our tests, and can be under half the real one."]}}